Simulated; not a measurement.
{"formula": "Yb(OH)3", "space_group": "R-3", "property": "effective masses", "method": {"name": "r²SCAN without spin–orbit coupling or phonons, as the bare bands' conductivity masses, averaged over each edge's carriers at 300 K", "program": "The DFT code and BoltzTraP2 26.3.1"}, "notes": ["A carrier's mass is the harmonic mean over directions.", "The distance to the next band is the least at one k-point, among the states within 0.1 eV of the edge.", "A density-of-states mass is that of one band with both spins which would hold as many carriers.", "Spin–orbit coupling on its heavy atoms can change the masses markedly.", "The moments are held in their order, which a real crystal may have lost at 300 K. Another order, even of nearly the same energy, can halve or double a heavy mass.", "Values are capped at 50 mₑ. A heavier mass is only rough, and the interpolation's noise can make it far too light.", "Coordinates of k are in the reciprocal axes of the conventional cell.", "The remaining notes are on the crystal's structure and ground state.", "r²SCAN binds trivalent Yb too weakly, by about 0.6 eV for each Yb atom beyond its usual error, and divalent YbCl₂ by 0.4, in our tests against measurement. It also puts Yb's filled 4f levels too high, which narrows the gap of a compound of divalent Yb or closes it.", "Beside the open 4f shell of trivalent Ce, Eu or Yb, the gap in r²SCAN usually opens at the 4f levels, and was 4 to 8 times too narrow in our tests on five oxides.", "With spin–orbit coupling a gap in r²SCAN is usually too narrow, so it needn't be nearer the real one than the gap without.", "r²SCAN can choose the wrong magnetic order, or give one to a crystal that really has none."], "caution": "Some of these results are doubtful; see the notes after them.", "values": {"electron_mass_mₑ": "over 50", "electron_masses_by_direction_mₑ": {"in the ab plane": "over 50", "along c": "over 50"}, "electron_density_of_states_mass_mₑ": 18, "effective_density_of_conduction_states_at_300_K_per_cm3": 1.9e+21, "conduction_bottom_at": "zone-boundary point k = (0, 1, 0.5)", "distance_to_the_next_conduction_band_of_its_spin_eV": 0.05, "distance_to_the_conduction_bottom_of_the_other_spin_eV": 3.64, "hole_mass_mₑ": 6.3, "hole_masses_by_direction_mₑ": {"in the ab plane": 6.4, "along c": 6.2}, "hole_density_of_states_mass_mₑ": 5.7, "effective_density_of_valence_states_at_300_K_per_cm3": 3.4e+20, "valence_top_at": "zone-boundary point k = (0, 1, 0.5)", "distance_to_the_next_valence_band_of_its_spin_eV": 0.0, "distance_to_the_valence_top_of_the_other_spin_eV": 0.61}, "structure": {"cell": {"a": 11.577, "c": 7.13}, "sites": [["Yb", "3a", 0, 0, 0], ["Yb", "9e", 0.5, 0, 0], ["O", "18f", 0.0035, 0.1669, 0.1658], ["O", "18f", 0.0505, 0.2666, 0.6026], ["H", "18f", 0.0364, 0.7939, 0.9155], ["H", "18f", 0.092, 0.2274, 0.6814]], "relaxed_in": "r²SCAN", "starting_structure": "a guess, made by putting other elements into another crystal's structure, and relaxing or resizing it with learned potentials"}, "ground_state": {"method": "r²SCAN", "program": "dft", "energy_above_hull_meV_per_atom": 0, "magnetic_order": "ferromagnetic", "kind_of_order_is_decided_in_this_method": false}, "notes_on_the_results": {"notes": ["Electrons, whose edge lies at the zone-boundary point k = (0, 1, 0.5): 93 mₑ in the ab plane and 72 along c, with a harmonic mean of 84. Their density-of-states mass, that of one band with both spins which would hold as many carriers as all their valleys do, is 17.6 mₑ. At the edge's own wavevector, the next band of its spin lies 0.17 eV higher. Among the states within 0.1 eV of the edge, that vertical distance falls to about 0.05 eV. The other spin's edge lies about 3.64 eV higher.", "Two bands of one spin meet at the valence top, to within 5 meV.", "The gap of these bands, 0.85 eV, is well under HSE06's, 5.22, so their edges may be other states than the real ones, or have other shapes.", "The remaining notes are on the crystal's structure and ground state.", "Learned potentials relaxed some other structures of this formula and put them higher, and DFT didn't calculate them, so one may still be lower.", "The magnetic order is undecided, since the lowest states are too close to rank with confidence.", "The gap depends on the order: in r²SCAN and on the same k-points, another state, with opposed spins and no net moment, has a gap that is 0.06 eV wider."], "on_the_method": {"known_error": "We have no test on magnets or on bands as narrow as its electrons' and holes', whose masses depend strongly on the functional, and whose real carriers often hop as small polarons."}}, "run_times": {"this_property": ["r²SCAN single point with band energies, 4 runs (28 atoms, 162 k-points, spin-polarised): from 40 s (bands at 270 k-points) to 90 s (bands at 320 k-points) on 16 vCPUs, summing to 4.2 min.", "BoltzTraP2, band interpolation and Boltzmann transport (28 atoms, 15 bands, 286 irreducible k-points): 6 s on 4 vCPUs (AMD EPYC).", "Together these used 67 vCPU-minutes."]}}